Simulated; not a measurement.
{"formula": "SrCa8Bi6", "space_group": "R-3", "property": "electronic permittivity and Born charges", "method": {"name": "HSE06 perturbation theory, with the ions held, on the structure from r²SCAN+rVV10", "program": "dft", "known_error": "In our tests of HSE06 on 19 crystals without moments, the electronic permittivity was typically 2% from the measured one, and at worst 35% too low."}, "notes": ["The indices and the reflectance, at normal incidence, hold well below the gap and above the vibrations, and the polarisability is by Clausius and Mossotti's relation. A single permittivity is a mean over directions, and the single index and the reflectance follow from the mean electronic permittivity. The principal indices are listed lowest first, and the birefringence is their spread.", "Tensors have x along a and y in the plane of a and b, and a Born tensor is that of the atom at its site's listed position, with a row for each direction of the field. An element's sites are numbered in the structure's order.", "The structure's stability wasn't tested in HSE06.", "The values leave out spin–orbit coupling.", "The remaining notes are on the crystal's structure and ground state.", "Without spin–orbit coupling, the gap in r²SCAN+rVV10 of a compound of Pb, Bi or Po can be far wider than the real one, as it is in PbTe and Bi₂Te₃.", "With spin–orbit coupling a gap in r²SCAN+rVV10 is usually too narrow, so it needn't be nearer the real one than the gap without."], "caution": "Some of these results are doubtful; see the notes after them.", "structure": {"cell": {"a": 8.983, "c": 23.158}, "sites": [["Sr", "3a", 0, 0, 0], ["Ca", "6c", 0, 0, 0.3331], ["Ca", "18f", 0.0012, 0.3319, 0.1153], ["Bi", "18f", 0.0009, 0.3382, 0.9248]], "relaxed_in": "r²SCAN+rVV10", "starting_structure": "a calculated one from the Open Quantum Materials Database"}, "values": {"electronic_permittivity": 8.45, "refractive_index": 2.91, "principal_refractive_indices": [2.847, 2.847, 3.024], "birefringence": 0.177, "reflectance_below_the_gap": 0.238, "electronic_polarisability_Å3_per_formula_unit": 91.8, "electronic_permittivity_tensor": [[8.1, 0, 0], [0, 8.1, 0], [0, 0, 9.15]], "born_charges_e": [{"site": "Sr", "mean": 2.16, "tensor": [[2.5, 0, 0], [0, 2.5, 0], [0, 0, 1.49]]}, {"site": "Ca1", "mean": 2.26, "tensor": [[2.55, 0, 0], [0, 2.55, 0], [0, 0, 1.66]]}, {"site": "Ca2", "mean": 1.81, "tensor": [[1.68, 0.02, 0.03], [0.02, 1.65, -0.01], [0, 0.01, 2.08]]}, {"site": "Bi", "mean": -2.92, "tensor": [[-2.94, 0, 0.01], [0, -2.93, -0.02], [0.02, -0.02, -2.89]]}]}, "ground_state": {"method": "r²SCAN+rVV10", "program": "dft", "energy_above_hull_meV_per_atom": 22, "magnetic_order": "none"}, "notes_on_the_results": {"notes": ["Those differ slightly, which adds to the error of any difference between the runs, and can by itself fail a check.", "The field's k-mesh was a little too coarse. So HSE06's response is corrected by two thirds of the change that r²SCAN shows from that mesh to a converged one, since HSE06's electronic permittivity changed by about that share in our tests. Uncorrected, the mean electronic permittivity is 8.24.", "Where the gap without exact exchange is narrow or closed, as it is here, HSE06's electronic permittivity can be far off."]}, "run_times": {"this_property": ["HSE06 single point (15 atoms, 16 k-points): 21 s on 16 vCPUs (AMD EPYC).", "HSE06 DFPT permittivity and Born charges with their ground state (15 atoms, 16 k-points): 20 min on 32 vCPUs (AMD EPYC).", "r²SCAN DFPT permittivity and Born charges with their ground state (15 atoms, 16 k-points): 95 s on 16 vCPUs (AMD EPYC).", "r²SCAN DFPT permittivity and Born charges with their ground state (15 atoms, 50 k-points, 6×6×6 k-mesh for the density and further k-points of its own for the field's response): 2.7 min on 16 vCPUs (AMD EPYC).", "Together these used 12 vCPU-hours."]}}